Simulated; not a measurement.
{"formula": "C13H14N2O2", "space_group": "P-1", "property": "effective masses", "method": {"name": "r²SCAN+rVV10 without spin–orbit coupling or phonons, as the bare bands' conductivity masses, averaged over each edge's carriers at 300 K", "program": "The DFT code and BoltzTraP2 26.3.1"}, "notes": ["A carrier's mass is the harmonic mean over directions.", "The distance to the next band is the least at one k-point, among the states within 0.1 eV of the edge.", "A density-of-states mass gives the effective density of states at 300 K, and can lie under the conductivity mass where a band isn't parabolic.", "Values are capped at 50 mₑ. A heavier mass is only rough, and the interpolation's noise can make it far too light.", "Coordinates of k are in the reciprocal axes of the conventional cell.", "The remaining notes are on the crystal's structure and ground state.", "In a crystal of molecules, the gap in r²SCAN+rVV10 was typically 35 to 45% narrower than by G₀W₀ in our tests."], "values": {"electron_mass_mₑ": 15, "electron_masses_by_direction_mₑ": {"at 16° from b": 7.5, "at 3° from the normal to the bc plane": 29, "at 15° from the normal to the ab plane": 34}, "electron_density_of_states_mass_mₑ": 11, "effective_density_of_conduction_states_at_300_K_per_cm3": 9.6e+20, "conduction_bottom_at": "near k = (0.27, 0.18, −0.17)", "distance_to_the_next_conduction_band_eV": 0.03, "hole_mass_mₑ": 7.5, "hole_masses_by_direction_mₑ": {"at 2° from a": 3.2, "at 9° from c": 13, "at 2° from the normal to the ac plane": "over 50"}, "hole_density_of_states_mass_mₑ": 8.1, "effective_density_of_valence_states_at_300_K_per_cm3": 5.8e+20, "valence_top_at": "zone-boundary point k = (0.5, 0, −0.5)", "distance_to_the_next_valence_band_eV": 0.07}, "structure": {"cell": {"a": 8.146, "b": 8.146, "c": 10.474, "alpha": 74.29, "beta": 83, "gamma": 58.21}, "sites": [["C", "2i", 0.1356, 0.0329, 0.1292], ["C", "2i", 0.1328, 0.0231, 0.7755], ["C", "2i", 0.162, 0.3158, 0.1571], ["C", "2i", 0.172, 0.1348, 0.2134], ["C", "2i", 0.1857, 0.415, 0.2352], ["C", "2i", 0.2105, 0.0514, 0.3495], ["C", "2i", 0.2216, 0.3329, 0.3714], ["C", "2i", 0.2471, 0.4438, 0.4508], ["C", "2i", 0.2357, 0.1494, 0.428], ["C", "2i", 0.3036, 0.4563, 0.663], ["C", "2i", 0.3314, 0.912, 0.7914], ["C", "2i", 0.3683, 0.7411, 0.891], ["C", "2i", 0.3347, 0.3329, 0.8034], ["H", "2i", 0.0353, 0.1645, 0.7104], ["H", "2i", 0.1367, 0.3794, 0.0512], ["H", "2i", 0.1749, 0.6048, 0.6515], ["H", "2i", 0.1646, 0.0779, 0.0251], ["H", "2i", 0.179, 0.5549, 0.1902], ["H", "2i", 0.2254, 0.8714, 0.1631], ["H", "2i", 0.2213, 0.909, 0.3937], ["H", "2i", 0.2123, 0.3131, 0.8348], ["H", "2i", 0.2675, 0.0831, 0.533], ["H", "2i", 0.3481, 0.4097, 0.8683], ["H", "2i", 0.4276, 0.4715, 0.627], ["H", "2i", 0.4337, 0.9507, 0.7399], ["H", "2i", 0.5064, 0.6172, 0.9334], ["H", "2i", 0.4647, 0.1859, 0.8139], ["O", "2i", 0.2415, 0.601, 0.4034], ["O", "2i", 0.2766, 0.3545, 0.58], ["N", "2i", 0.064, 0.9188, 0.8627], ["N", "2i", 0.2055, 0.7445, 0.9341]], "relaxed_in": "r²SCAN+rVV10", "starting_structure": "a measured one from the Crystallography Open Database"}, "ground_state": {"method": "r²SCAN+rVV10", "program": "dft", "energy_above_hull_meV_per_atom": 200, "magnetic_order": "none"}, "notes_on_the_results": {"notes": ["Holes, whose edge lies at the zone-boundary point k = (0.5, 0, −0.5): 3.16 mₑ at 2° from a, 12.6 at 9° from c and 310 at 2° from the normal to the ac plane, with a harmonic mean of 7.51. Their density-of-states mass, with all bands and valleys, is 8.15 mₑ. At the edge's own wavevector, the next band lies 0.23 eV lower. Among the states within 0.1 eV of the edge, that vertical distance falls to about 0.07 eV.", "The remaining notes are on the crystal's structure and ground state.", "Its volume ends 9% smaller than in the measured structure from which it began. The calculation leaves out thermal and zero-point expansion."], "on_the_method": {"known_error": "We have no test on crystals of molecules or on bands as narrow as its electrons' and holes', whose masses depend strongly on the functional, and whose real carriers often hop as small polarons."}}, "run_times": {"this_property": ["r²SCAN+rVV10 single point with band energies, 5 runs (62 atoms, 18 k-points): from 10 s (bands at 1 k-point) to 1.7 min (bands at 320 k-points) on 16 vCPUs (Intel Xeon), summing to 4.2 min.", "BoltzTraP2, band interpolation and Boltzmann transport (62 atoms, 6 bands, 305 irreducible k-points): 4 s on 4 vCPUs (AMD EPYC).", "Together these used 67 vCPU-minutes."]}}